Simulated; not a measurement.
{"material": "amorphous Al₂Sr₂O₅ on SiGe", "family": "amorphous insulators on silicon, germanium and other cubic channels", "design": {"channel": "SiGe", "host": "Sr", "guest": "Al", "share": 0.5, "nitrogen": 0}, "what": "one periodic stack of amorphous Al₂Sr₂O₅ and SiGe(001), with two interfaces", "formula": "Al28Sr28Ge44O86Si44", "method": "A stack is periodic, with two abrupt interfaces on SiGe(001), and has no native oxide, interlayer, hydrogen or fixed charge. The insulator has just enough extra anions to take the electrons of the faces' cut bonds. The channel is an unstrained, ordered cell of eight atoms, and not a random alloy. The insulator was melted and quenched between the faces by the learned potential PET-MAD, with every mass set to 25 u, under restraints that keep the channel whole, its back bonds free of anions, the anions apart and the film unpolarised. Then r²SCAN relaxed it for up to about eight steps at one k-point, with the channel's inner planes held, and lined up the two sides by the potentials at their atoms. The insulator's edges are medians over 6 cells of the glass alone, which PET-MAD quenched and r²SCAN relaxed. They are from PBE0 with 1/ε∞ of exact exchange, in one snapshot of PET-MAD's zero-point and 300 K vibrations. The channel's edges are HSE06's at r²SCAN's lattice, with the valence edge raised as spin–orbit coupling raises r²SCAN's. The code is our DFT code, but for the channel's lattice and spin–orbit shift and the glass's ε∞, which are VASP's.", "check_against_measurements": {"summary": "This method failed its check, against internal photoemission from one group on 12 channels and photoemission from seven groups on silicon. Between channels, a change in the insulator's conduction edge over the channel's valence edge was 0.68 eV off (root mean square), where 0.5 was allowed and predicting no change gives 0.70. A change of insulator was 0.69 eV off for electrons, against 0.64, and 0.87 for holes, against 0.92. Without silica, both were about twice as far off as predicting no change. Against internal photoemission, the conduction edges of insulators other than silica lay 0.5 eV too low on silicon, on average, and 0.5 eV too high on germanium. Barriers for holes were 0.7 eV too high on average, and Al₂O₃'s and HfO₂'s on silicon 0.9 to 2.3 eV too high. Nine of the alloy channels weren't compared, SiGe among them. The channel's gap, which the barrier for electrons subtracts, is unchecked, as are the density, the permittivity and the bonds.", "properties": {}}, "caveats": ["The potential feels no long-range field, and it sets where the ions near the interface end up, and so the interface's dipole. Melting eight pairs again in r²SCAN moved their mean barriers by up to 0.7 eV, and the standard errors leave that out.", "A stack has a gap if r²SCAN gives it over 0.3 eV at its one k-point. The others are averaged in, and the mean is unsound if they are the majority.", "By our own rule, a cell is partly crystallised if its cations' strongest Bragg peak is over half a perfect crystal's. Glassy ones have 0.15 to 0.4 of it, and some lie between.", "The hybrid's gaps of these glasses can miss those of real films by about 2 eV either way. Silica's is 9.9 eV against a measured 8.9 (Afanas'ev and Stesmans, 2000)."], "this_stack": {"electron_barrier_ev": 2.511, "hole_barrier_ev": 2.754, "r2scan_gap_at_one_k_point_ev": 1.056}, "mean_of_all_stacks": {"electron_barrier_ev": 2.245, "hole_barrier_ev": 3.019, "percent_with_a_gap": 80.0}, "partly_crystallised": false, "strongest_bragg_peak_of_the_cations": 0.199, "mean_atom_of_the_channel_faces": {"bonds_to_insulator_anions": 2.0, "bonds_to_insulator_cations": 0.062, "bonds_along_the_face": 0.0, "share_with_under_four_bonds": 0.0}, "largest_force_left_ev_angstrom": 0.073, "quench_ps": 13.8, "structure_from_learned_potential": {"lattice_angstrom": [[11.106, 0.0, 0.0], [0.0, 11.106, 0.0], [0.0, 0.0, 33.952]], "sites_fractional": [["Si", 0.9803, 0.9752, 0.414], ["Ge", 0.2842, 0.2676, 0.4117], ["Si", 0.9943, 0.4774, 0.41], ["Ge", 0.2543, 0.7654, 0.4134], ["Si", 0.4784, 0.9773, 0.4131], ["Ge", 0.7762, 0.2778, 0.4077], ["Si", 0.5049, 0.4721, 0.4069], ["Ge", 0.7557, 0.7724, 0.4045], ["Si", 0.1285, 0.371, 0.3701], ["Ge", 0.3868, 0.122, 0.3696], ["Si", 0.1177, 0.8748, 0.3699], ["Ge", 0.3835, 0.6226, 0.3734], ["Si", 0.6283, 0.3693, 0.3638], ["Ge", 0.8867, 0.1232, 0.3713], ["Si", 0.6141, 0.8847, 0.3673], ["Ge", 0.8809, 0.6183, 0.3695], ["Si", 0.0075, 0.2466, 0.3285], ["Ge", 0.2459, 0.0022, 0.3291], ["Si", 0.0022, 0.7479, 0.3281], ["Ge", 0.25, 0.5034, 0.3296], ["Si", 0.5036, 0.2451, 0.3262], ["Ge", 0.7489, 0.0072, 0.3285], ["Si", 0.501, 0.7481, 0.3284], ["Ge", 0.7485, 0.5041, 0.3265], ["Si", 0.1223, 0.125, 0.2862], ["Ge", 0.3778, 0.375, 0.2862], ["Si", 0.1223, 0.625, 0.2862], ["Ge", 0.3778, 0.875, 0.2862], ["Si", 0.6223, 0.125, 0.2862], ["Ge", 0.8778, 0.375, 0.2862], ["Si", 0.6223, 0.625, 0.2862], ["Ge", 0.8778, 0.875, 0.2862], ["Si", 0.0027, 0.0, 0.2453], ["Ge", 0.2472, 0.25, 0.2453], ["Si", 0.0027, 0.5, 0.2453], ["Ge", 0.2472, 0.75, 0.2453], ["Si", 0.5027, 0.0, 0.2453], ["Ge", 0.7472, 0.25, 0.2453], ["Si", 0.5027, 0.5, 0.2453], ["Ge", 0.7472, 0.75, 0.2453], ["Si", 0.1223, 0.375, 0.2044], ["Ge", 0.3778, 0.125, 0.2044], ["Si", 0.1223, 0.875, 0.2044], ["Ge", 0.3778, 0.625, 0.2044], ["Si", 0.6223, 0.375, 0.2044], ["Ge", 0.8778, 0.125, 0.2044], ["Si", 0.6223, 0.875, 0.2044], ["Ge", 0.8778, 0.625, 0.2044], ["Si", 0.0027, 0.25, 0.1636], ["Ge", 0.2472, 0.0, 0.1636], ["Si", 0.0027, 0.75, 0.1636], ["Ge", 0.2472, 0.5, 0.1636], ["Si", 0.5027, 0.25, 0.1636], ["Ge", 0.7472, 0.0, 0.1636], ["Si", 0.5027, 0.75, 0.1636], ["Ge", 0.7472, 0.5, 0.1636], ["Si", 0.1223, 0.125, 0.1227], ["Ge", 0.3778, 0.375, 0.1227], ["Si", 0.1223, 0.625, 0.1227], ["Ge", 0.3778, 0.875, 0.1227], ["Si", 0.6223, 0.125, 0.1227], ["Ge", 0.8778, 0.375, 0.1227], ["Si", 0.6223, 0.625, 0.1227], ["Ge", 0.8778, 0.875, 0.1227], ["Si", 0.0006, 0.0059, 0.0825], ["Ge", 0.2488, 0.2452, 0.0812], ["Si", 0.0042, 0.503, 0.0822], ["Ge", 0.2482, 0.7474, 0.0816], ["Si", 0.5044, 0.0019, 0.0799], ["Ge", 0.7462, 0.2483, 0.0801], ["Si", 0.5043, 0.503, 0.0816], ["Ge", 0.7472, 0.747, 0.0808], ["Si", 0.1169, 0.3701, 0.0425], ["Ge", 0.3808, 0.1281, 0.0381], ["Si", 0.1211, 0.8797, 0.0447], ["Ge", 0.3906, 0.6353, 0.0393], ["Si", 0.6236, 0.3817, 0.0402], ["Ge", 0.8854, 0.13, 0.0384], ["Si", 0.6205, 0.8694, 0.0386], ["Ge", 0.8881, 0.6313, 0.0407], ["Si", 0.9783, 0.2842, 0.9969], ["Ge", 0.2538, 0.985, 0.0011], ["Si", 0.9984, 0.773, 0.0014], ["Ge", 0.2709, 0.4793, 0.0079], ["Si", 0.4923, 0.271, 0.9989], ["Ge", 0.7753, 0.9733, 0.0014], ["Si", 0.4771, 0.7823, 0.9931], ["Ge", 0.7679, 0.4979, 0.0007], ["O", 0.5284, 0.048, 0.9001], ["O", 0.8872, 0.4396, 0.62], ["O", 0.9771, 0.1881, 0.6064], ["O", 0.5221, 0.7397, 0.9505], ["O", 0.449, 0.6031, 0.4856], ["Sr", 0.5829, 0.7303, 0.8112], ["O", 0.091, 0.1382, 0.8797], ["O", 0.8703, 0.3771, 0.988], ["O", 0.6988, 0.9061, 0.8572], ["O", 0.6883, 0.7488, 0.4521], ["O", 0.2902, 0.7166, 0.9088], ["Sr", 0.185, 0.2847, 0.6076], ["Sr", 0.083, 0.013, 0.5837], ["O", 0.3628, 0.7434, 0.7747], ["O", 0.2349, 0.6903, 0.6505], ["Sr", 0.5451, 0.9452, 0.6859], ["O", 0.0832, 0.2879, 0.7451], ["Al", 0.2728, 0.806, 0.8632], ["Sr", 0.0806, 0.349, 0.8937], ["Sr", 0.2426, 0.5555, 0.4989], ["O", 0.7334, 0.0127, 0.9527], ["O", 0.7362, 0.4, 0.8322], ["O", 0.894, 0.3806, 0.4261], ["O", 0.8085, 0.7719, 0.7959], ["Sr", 0.3995, 0.054, 0.5929], ["Sr", 0.7388, 0.7597, 0.9223], ["Sr", 0.3083, 0.1012, 0.9019], ["Al", 0.4563, 0.3373, 0.5625], ["O", 0.3164, 0.9079, 0.6899], ["O", 0.5309, 0.198, 0.5491], ["O", 0.7365, 0.2145, 0.9005], ["O", 0.4056, 0.3773, 0.4266], ["Al", 0.1051, 0.2981, 0.7976], ["Al", 0.5987, 0.6319, 0.4714], ["O", 0.3878, 0.3715, 0.9822], ["O", 0.4722, 0.2686, 0.7938], ["O", 0.1031, 0.3535, 0.4987], ["Sr", 0.3385, 0.5014, 0.6618], ["O", 0.6844, 0.1562, 0.7719], ["Sr", 0.334, 0.3098, 0.7393], ["Sr", 0.636, 0.3904, 0.7565], ["Al", 0.8706, 0.4436, 0.8123], ["O", 0.1335, 0.0334, 0.7188], ["O", 0.1169, 0.4362, 0.6539], ["O", 0.03, 0.0186, 0.4561], ["O", 0.843, 0.501, 0.7634], ["O", 0.1294, 0.1313, 0.7975], ["O", 0.3662, 0.8858, 0.4231], ["O", 0.3688, 0.6437, 0.5608], ["Al", 0.4196, 0.6297, 0.7422], ["O", 0.8849, 0.3437, 0.5423], ["Al", 0.1683, 0.6413, 0.9324], ["Al", 0.6589, 0.1374, 0.5736], ["Sr", 0.6073, 0.9024, 0.5109], ["O", 0.6062, 0.6537, 0.8781], ["O", 0.4464, 0.5184, 0.9075], ["Al", 0.8809, 0.3042, 0.5928], ["O", 0.0961, 0.4602, 0.5724], ["O", 0.2766, 0.1995, 0.4598], ["Al", 0.775, 0.1188, 0.7316], ["O", 0.404, 0.3192, 0.6103], ["Sr", 0.1752, 0.6119, 0.7787], ["Al", 0.8425, 0.8608, 0.8387], ["Sr", 0.4087, 0.4243, 0.8346], ["O", 0.9431, 0.5756, 0.5184], ["O", 0.97, 0.3241, 0.8225], ["Sr", 0.8902, 0.175, 0.4957], ["Al", 0.225, 0.2577, 0.5071], ["Al", 0.8927, 0.6498, 0.7779], ["O", 0.606, 0.0642, 0.6184], ["O", 0.8941, 0.8637, 0.9816], ["O", 0.7829, 0.2392, 0.697], ["O", 0.2245, 0.0856, 0.6343], ["O", 0.0352, 0.2397, 0.9568], ["Al", 0.1171, 0.7618, 0.626], ["Al", 0.3562, 0.7769, 0.6644], ["Sr", 0.7727, 0.5418, 0.5621], ["Al", 0.0214, 0.6661, 0.8616], ["O", 0.1856, 0.8213, 0.5816], ["O", 0.1982, 0.7624, 0.4626], ["Al", 0.6414, 0.1234, 0.9271], ["O", 0.3, 0.3184, 0.8997], ["O", 0.61, 0.5118, 0.4378], ["Sr", 0.7994, 0.1699, 0.8345], ["Al", 0.3509, 0.4235, 0.9318], ["O", 0.5215, 0.5594, 0.7757], ["Al", 0.3438, 0.7926, 0.5752], ["O", 0.2347, 0.5123, 0.9563], ["O", 0.751, 0.9868, 0.7025], ["O", 0.4183, 0.8353, 0.62], ["O", 0.4613, 0.0807, 0.7358], ["O", 0.9441, 0.9833, 0.8363], ["Sr", 0.8204, 0.0841, 0.6436], ["Al", 0.5448, 0.9518, 0.86], ["Sr", 0.9456, 0.8805, 0.7188], ["O", 0.5548, 0.4597, 0.5548], ["Sr", 0.5868, 0.28, 0.6535], ["O", 0.067, 0.5736, 0.9003], ["Sr", 0.948, 0.4019, 0.6993], ["O", 0.7326, 0.559, 0.9555], ["O", 0.0689, 0.897, 0.6522], ["Al", 0.191, 0.988, 0.6726], ["O", 0.4385, 0.8207, 0.8663], ["O", 0.4587, 0.7013, 0.6955], ["O", 0.9547, 0.5793, 0.8229], ["O", 0.0685, 0.5574, 0.4401], ["O", 0.745, 0.0542, 0.5399], ["O", 0.7242, 0.2248, 0.4529], ["Sr", 0.673, 0.438, 0.899], ["Al", 0.5295, 0.1271, 0.7801], ["Sr", 0.5215, 0.2427, 0.4773], ["O", 0.1569, 0.7212, 0.8415], ["O", 0.5188, 0.027, 0.4556], ["O", 0.2241, 0.9521, 0.8502], ["O", 0.5556, 0.2156, 0.9607], ["O", 0.9143, 0.0839, 0.7526], ["O", 0.0862, 0.7187, 0.9684], ["O", 0.9095, 0.7691, 0.8756], ["Al", 0.4668, 0.6826, 0.9032], ["O", 0.7352, 0.2515, 0.5993], ["Al", 0.0325, 0.5127, 0.6174], ["O", 0.998, 0.6646, 0.6196], ["Sr", 0.3142, 0.9472, 0.7663], ["O", 0.5028, 0.0077, 0.8139], ["Sr", 0.9789, 0.7247, 0.473], ["Al", 0.4943, 0.5938, 0.5363], ["Sr", 0.2652, 0.972, 0.4863], ["Sr", 0.9837, 0.0435, 0.9309], ["O", 0.346, 0.3475, 0.5244], ["O", 0.4012, 0.8983, 0.5397], ["Al", 0.0593, 0.1314, 0.7493], ["O", 0.1908, 0.0199, 0.9561], ["O", 0.2139, 0.3992, 0.8096], ["O", 0.8747, 0.8724, 0.4241], ["O", 0.0013, 0.697, 0.746], ["Al", 0.0084, 0.4372, 0.5299], ["O", 0.6332, 0.6698, 0.5229], ["O", 0.3701, 0.8779, 0.9884], ["O", 0.3025, 0.528, 0.7311], ["O", 0.2018, 0.1308, 0.5372], ["Al", 0.0924, 0.0398, 0.8403], ["O", 0.4929, 0.3817, 0.701]]}, "structure_after_r2scan": {"lattice_angstrom": [[11.106, 0.0, 0.0], [0.0, 11.106, 0.0], [0.0, 0.0, 33.952]], "sites_fractional": [["Si", 0.9788, 0.9741, 0.4136], ["Ge", 0.2813, 0.2675, 0.4108], ["Si", 0.9934, 0.4748, 0.4097], ["Ge", 0.2546, 0.7659, 0.4121], ["Si", 0.4769, 0.9773, 0.4116], ["Ge", 0.7734, 0.2781, 0.4074], ["Si", 0.5016, 0.4719, 0.4065], ["Ge", 0.7542, 0.7723, 0.4038], ["Si", 0.1269, 0.37, 0.3694], ["Ge", 0.3845, 0.1231, 0.3689], ["Si", 0.1161, 0.8736, 0.3696], ["Ge", 0.3818, 0.6232, 0.3733], ["Si", 0.6264, 0.3697, 0.3636], ["Ge", 0.8846, 0.1238, 0.3713], ["Si", 0.6142, 0.883, 0.3668], ["Ge", 0.8791, 0.6185, 0.37], ["Si", 0.0063, 0.2459, 0.3279], ["Ge", 0.2448, 0.0005, 0.3286], ["Si", 0.0003, 0.7473, 0.3278], ["Ge", 0.2497, 0.5019, 0.3292], ["Si", 0.503, 0.2452, 0.3256], ["Ge", 0.7486, 0.006, 0.328], ["Si", 0.4999, 0.7476, 0.328], ["Ge", 0.7484, 0.5034, 0.3263], ["Si", 0.1223, 0.125, 0.2862], ["Ge", 0.3778, 0.375, 0.2862], ["Si", 0.1223, 0.625, 0.2862], ["Ge", 0.3778, 0.875, 0.2862], ["Si", 0.6223, 0.125, 0.2862], ["Ge", 0.8778, 0.375, 0.2862], ["Si", 0.6223, 0.625, 0.2862], ["Ge", 0.8778, 0.875, 0.2862], ["Si", 0.0027, 0.0, 0.2453], ["Ge", 0.2472, 0.25, 0.2453], ["Si", 0.0027, 0.5, 0.2453], ["Ge", 0.2472, 0.75, 0.2453], ["Si", 0.5027, 0.0, 0.2453], ["Ge", 0.7472, 0.25, 0.2453], ["Si", 0.5027, 0.5, 0.2453], ["Ge", 0.7472, 0.75, 0.2453], ["Si", 0.1223, 0.375, 0.2044], ["Ge", 0.3778, 0.125, 0.2044], ["Si", 0.1223, 0.875, 0.2044], ["Ge", 0.3778, 0.625, 0.2044], ["Si", 0.6223, 0.375, 0.2044], ["Ge", 0.8778, 0.125, 0.2044], ["Si", 0.6223, 0.875, 0.2044], ["Ge", 0.8778, 0.625, 0.2044], ["Si", 0.0027, 0.25, 0.1636], ["Ge", 0.2472, 0.0, 0.1636], ["Si", 0.0027, 0.75, 0.1636], ["Ge", 0.2472, 0.5, 0.1636], ["Si", 0.5027, 0.25, 0.1636], ["Ge", 0.7472, 0.0, 0.1636], ["Si", 0.5027, 0.75, 0.1636], ["Ge", 0.7472, 0.5, 0.1636], ["Si", 0.1223, 0.125, 0.1227], ["Ge", 0.3778, 0.375, 0.1227], ["Si", 0.1223, 0.625, 0.1227], ["Ge", 0.3778, 0.875, 0.1227], ["Si", 0.6223, 0.125, 0.1227], ["Ge", 0.8778, 0.375, 0.1227], ["Si", 0.6223, 0.625, 0.1227], ["Ge", 0.8778, 0.875, 0.1227], ["Si", 0.9998, 0.0058, 0.0824], ["Ge", 0.248, 0.2462, 0.0815], ["Si", 0.0028, 0.5039, 0.0822], ["Ge", 0.2474, 0.7476, 0.0817], ["Si", 0.5027, 0.0021, 0.0798], ["Ge", 0.7452, 0.2491, 0.0799], ["Si", 0.5032, 0.503, 0.0812], ["Ge", 0.7461, 0.7482, 0.0809], ["Si", 0.1152, 0.3697, 0.0423], ["Ge", 0.3776, 0.1279, 0.0378], ["Si", 0.1194, 0.8784, 0.0445], ["Ge", 0.3867, 0.634, 0.0386], ["Si", 0.6216, 0.3812, 0.0393], ["Ge", 0.8835, 0.1297, 0.0378], ["Si", 0.6171, 0.8681, 0.0382], ["Ge", 0.8851, 0.6316, 0.0402], ["Si", 0.9772, 0.2848, 0.9968], ["Ge", 0.25, 0.9844, 0.001], ["Si", 0.9949, 0.7745, 0.001], ["Ge", 0.2667, 0.4789, 0.0075], ["Si", 0.4883, 0.2705, 0.9986], ["Ge", 0.7697, 0.9737, 0.001], ["Si", 0.4717, 0.7815, 0.993], ["Ge", 0.7656, 0.4974, 0.0], ["O", 0.5208, 0.045, 0.8988], ["O", 0.8833, 0.4373, 0.6189], ["O", 0.9725, 0.1863, 0.6041], ["O", 0.5158, 0.7362, 0.9505], ["O", 0.4464, 0.6052, 0.4856], ["Sr", 0.5761, 0.7231, 0.8107], ["O", 0.08, 0.1345, 0.879], ["O", 0.869, 0.3773, 0.9882], ["O", 0.6902, 0.9023, 0.8555], ["O", 0.684, 0.7473, 0.4508], ["O", 0.2834, 0.7129, 0.908], ["Sr", 0.18, 0.2818, 0.607], ["Sr", 0.0796, 0.0123, 0.5821], ["O", 0.3551, 0.7379, 0.7732], ["O", 0.2292, 0.6869, 0.6476], ["Sr", 0.5354, 0.9483, 0.6828], ["O", 0.0756, 0.2809, 0.7437], ["Al", 0.2655, 0.8023, 0.8626], ["Sr", 0.0744, 0.3459, 0.892], ["Sr", 0.2404, 0.5544, 0.499], ["O", 0.7261, 0.0103, 0.9522], ["O", 0.7288, 0.3955, 0.8316], ["O", 0.8906, 0.3807, 0.4258], ["O", 0.8003, 0.7662, 0.7945], ["Sr", 0.3929, 0.0568, 0.5903], ["Sr", 0.7327, 0.7586, 0.9217], ["Sr", 0.2993, 0.0981, 0.9017], ["Al", 0.453, 0.3374, 0.5612], ["O", 0.3074, 0.901, 0.6892], ["O", 0.5277, 0.1984, 0.5473], ["O", 0.7288, 0.211, 0.8998], ["O", 0.4012, 0.3777, 0.4257], ["Al", 0.0966, 0.2911, 0.7963], ["Al", 0.5961, 0.631, 0.4711], ["O", 0.3826, 0.3703, 0.9819], ["O", 0.4668, 0.2639, 0.7924], ["O", 0.0973, 0.347, 0.498], ["Sr", 0.3328, 0.4975, 0.6611], ["O", 0.6772, 0.1503, 0.77], ["Sr", 0.3282, 0.3044, 0.7386], ["Sr", 0.6291, 0.3852, 0.7556], ["Al", 0.863, 0.4389, 0.8114], ["O", 0.1253, 0.027, 0.7172], ["O", 0.1118, 0.4343, 0.6527], ["O", 0.0286, 0.0156, 0.456], ["O", 0.8347, 0.4958, 0.7624], ["O", 0.1203, 0.1246, 0.7965], ["O", 0.3641, 0.8869, 0.4218], ["O", 0.368, 0.6441, 0.561], ["Al", 0.4118, 0.6232, 0.7411], ["O", 0.8789, 0.3449, 0.5411], ["Al", 0.1608, 0.6392, 0.9317], ["Al", 0.6545, 0.1363, 0.572], ["Sr", 0.604, 0.902, 0.5096], ["O", 0.5997, 0.6512, 0.8781], ["O", 0.4394, 0.5151, 0.9071], ["Al", 0.8759, 0.3028, 0.5913], ["O", 0.0922, 0.4559, 0.5712], ["O", 0.2736, 0.199, 0.4588], ["Al", 0.7682, 0.1125, 0.7297], ["O", 0.3994, 0.3147, 0.6087], ["Sr", 0.1674, 0.6049, 0.7778], ["Al", 0.8339, 0.8563, 0.8371], ["Sr", 0.4013, 0.4172, 0.8339], ["O", 0.9434, 0.5749, 0.517], ["O", 0.9618, 0.3188, 0.8211], ["Sr", 0.8874, 0.175, 0.4946], ["Al", 0.2225, 0.2561, 0.5062], ["Al", 0.8854, 0.6444, 0.7767], ["O", 0.6001, 0.0631, 0.6165], ["O", 0.8892, 0.8648, 0.9817], ["O", 0.7782, 0.2331, 0.6951], ["O", 0.2193, 0.081, 0.6333], ["O", 0.0328, 0.2419, 0.9562], ["Al", 0.1121, 0.7591, 0.623], ["Al", 0.3498, 0.7722, 0.6632], ["Sr", 0.7742, 0.5469, 0.5618], ["Al", 0.0144, 0.6621, 0.8604], ["O", 0.1826, 0.8211, 0.5794], ["O", 0.199, 0.7587, 0.4611], ["Al", 0.6332, 0.1199, 0.9262], ["O", 0.2925, 0.3156, 0.8991], ["O", 0.6052, 0.5088, 0.4382], ["Sr", 0.7902, 0.1656, 0.8337], ["Al", 0.3434, 0.4207, 0.9313], ["O", 0.5127, 0.5525, 0.7748], ["Al", 0.3414, 0.7932, 0.5746], ["O", 0.2283, 0.5108, 0.956], ["O", 0.7426, 0.9817, 0.7003], ["O", 0.4136, 0.8361, 0.6198], ["O", 0.4519, 0.0785, 0.7343], ["O", 0.9354, 0.9783, 0.8344], ["Sr", 0.8157, 0.0792, 0.6416], ["Al", 0.5362, 0.9483, 0.8586], ["Sr", 0.9381, 0.8737, 0.7164], ["O", 0.5519, 0.46, 0.5547], ["Sr", 0.5837, 0.2801, 0.6516], ["O", 0.0604, 0.5706, 0.8995], ["Sr", 0.9424, 0.3976, 0.6981], ["O", 0.7321, 0.5567, 0.9543], ["O", 0.0625, 0.8929, 0.6497], ["Al", 0.1838, 0.9823, 0.6712], ["O", 0.4312, 0.8169, 0.8653], ["O", 0.4503, 0.6922, 0.6938], ["O", 0.9482, 0.5743, 0.8217], ["O", 0.0707, 0.5496, 0.4405], ["O", 0.7416, 0.0527, 0.5388], ["O", 0.7216, 0.2254, 0.4526], ["Sr", 0.6647, 0.4357, 0.8984], ["Al", 0.5223, 0.122, 0.7784], ["Sr", 0.5191, 0.2416, 0.476], ["O", 0.1503, 0.7168, 0.8405], ["O", 0.5179, 0.0262, 0.4543], ["O", 0.2144, 0.9481, 0.8505], ["O", 0.5482, 0.2133, 0.96], ["O", 0.9068, 0.0757, 0.7506], ["O", 0.0787, 0.7193, 0.9671], ["O", 0.9012, 0.7642, 0.8739], ["Al", 0.4598, 0.6793, 0.9029], ["O", 0.7315, 0.2486, 0.5981], ["Al", 0.0286, 0.5103, 0.6159], ["O", 0.9928, 0.6624, 0.6156], ["Sr", 0.3065, 0.942, 0.7648], ["O", 0.4938, 0.0043, 0.8125], ["Sr", 0.9786, 0.7194, 0.4703], ["Al", 0.493, 0.5948, 0.5362], ["Sr", 0.2629, 0.9693, 0.4856], ["Sr", 0.9752, 0.0466, 0.9318], ["O", 0.3426, 0.3484, 0.523], ["O", 0.3993, 0.8977, 0.5389], ["Al", 0.0514, 0.1242, 0.748], ["O", 0.1829, 0.0181, 0.9565], ["O", 0.2069, 0.3906, 0.8086], ["O", 0.8724, 0.8722, 0.4235], ["O", 0.9935, 0.69, 0.7443], ["Al", 0.0047, 0.4348, 0.5286], ["O", 0.6322, 0.6698, 0.5222], ["O", 0.3669, 0.879, 0.9874], ["O", 0.2945, 0.5215, 0.7302], ["O", 0.2044, 0.1293, 0.5368], ["Al", 0.0828, 0.0349, 0.8397], ["O", 0.4871, 0.377, 0.6999]]}, "definitions": "The barrier for holes is the channel's valence edge less the insulator's, and that for electrons is the insulator's conduction edge less the channel's. By our own rule, the glass's valence edge passes over one filled level for every 20 anions, which in oxides usually puts it 0.2 to 0.7 eV under the highest, and with nitrogen can put it further. Its conduction edge passes over up to as many empty levels that are spread over fewer than ten atoms.", "run_times": ["r²SCAN and HSE06 on the channel's crystal in our DFT code (8 atoms): 40 s on 16 vCPUs (AMD EPYC).", "melt, quench and vibrations of the glass with PET-MAD, 6 runs (108 atoms): 1,453 to 2,055 s each on 4 vCPUs (AMD EPYC).", "r²SCAN relaxation of the glass in our DFT code, 6 runs (108 atoms): 130 to 742 s each on 16 vCPUs (AMD EPYC).", "levels of the glass in our DFT code, once with HSE06 and twice with dielectric-dependent PBE0, 6 runs (108 atoms): 203 to 327 s each on 16 vCPUs (AMD EPYC).", "melt and quench of the insulator on the channel with PET-MAD, 10 runs (230 atoms): 912 to 2,206 s each on 16 vCPUs (AMD EPYC).", "r²SCAN relaxation of the stack in our DFT code, 10 runs (230 atoms): 194 to 868 s each on 16 vCPUs (AMD EPYC, Intel Xeon)."]}